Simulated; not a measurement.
{"formula": "Ag2ZnSiSe4", "space_group": "I-4", "property": "elastic stiffness", "method": {"name": "r²SCAN, from the stresses under strains of about 1% with the atoms relaxed, at 0 K", "program": "dft", "known_error": "In our tests of r²SCAN on semiconductors and insulators without moments, the bulk modulus was typically 6% from the measured one (167 crystals), and the shear modulus 4%, mostly too high (57)."}, "notes": ["The constants are the independent ones, in Voigt's notation, with x along a and y in the plane of a and b.", "The first three moduli are a polycrystal's, as Hill's means of Reuss's and Voigt's bounds, and they give the sound speeds and the Debye temperature. The hydrostatic bulk modulus is a single crystal's, in the limit of zero pressure. The minimum conductivity is Cahill's estimate of what vibrations alone would carry in the same solid fully disordered, at high temperature, and isn't the crystal's.", "An elastically stable crystal can still have unstable vibrations.", "The remaining notes are on the crystal's structure and ground state.", "r²SCAN puts Cu's and Ag's filled d levels too high, so such a compound's gap is typically 0.6 to 1.1 eV too narrow, and can close."], "values": {"bulk_modulus_GPa": 57.3, "shear_modulus_GPa": 15.9, "young_modulus_GPa": 43.7, "poisson_ratio": 0.37, "elastically_stable": true, "elastic_constants_GPa": {"C11": 77.4, "C12": 50.8, "C13": 49.5, "C33": 64.9, "C44": 17.5, "C66": 25.0, "C16": 0.1}, "density_g_per_cm3": 5.38, "hydrostatic_bulk_modulus_GPa": 57.0, "bulk_modulus_bounds_GPa": [57.0, 57.7], "shear_modulus_bounds_GPa": [15.2, 16.7], "universal_anisotropy_index": 0.51, "bulk_over_shear_modulus": 3.6, "young_moduli_along_x_y_z_GPa": [35.4, 35.4, 26.7], "linear_compressibilities_along_x_y_z_per_TPa": [4.5, 4.5, 8.54], "longitudinal_sound_speed_km_per_s": 3.82, "transverse_sound_speed_km_per_s": 1.72, "mean_sound_speed_km_per_s": 1.94, "debye_temperature_K": 200, "minimum_lattice_thermal_conductivity_W_per_m_K": 0.48}, "structure": {"cell": {"a": 5.981, "c": 10.79}, "sites": [["Ag", "2a", 0, 0, 0], ["Ag", "2c", 0, 0.5, 0.25], ["Zn", "2b", 0, 0, 0.5], ["Si", "2d", 0, 0.5, 0.75], ["Se", "8g", 0.2096, 0.2645, 0.6295]], "relaxed_in": "r²SCAN", "starting_structure": "a calculated one, made by putting other elements into a structure from the Materials Project or the Crystallography Open Database and relaxing it with the learned potential PET-OMat"}, "ground_state": {"method": "r²SCAN", "program": "dft", "energy_above_hull_meV_per_atom": 6, "magnetic_order": "none"}, "run_times": {"this_property": ["r²SCAN relaxation in a fixed cell for the elastic constants, 4 runs (8 atoms, 5×5×5 k-mesh): from 36 s (5 steps) to 90 s (8 steps) on 16 vCPUs, summing to 4.1 min.", "r²SCAN relaxation in a fixed cell for the elastic constants (8 atoms, 5×5×5 k-mesh, 2 steps): 30 s on 4 vCPUs (Intel Xeon).", "Together these used 67 vCPU-minutes."]}}